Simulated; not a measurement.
{"formula": "ZnAlSbTe", "space_group": "R3m", "property": "effective masses", "method": {"name": "r²SCAN+rVV10 without spin–orbit coupling or phonons, as the bare bands' conductivity masses, averaged over each edge's carriers at 300 K", "program": "The DFT code and BoltzTraP2 26.3.1", "known_error": "In our tests against HSE06 with spin–orbit coupling, r²SCAN's mean masses were 8% off for the electrons of 12 semiconductors and 13% off for the holes of nine, which were mostly too light."}, "notes": ["A carrier's mass is the harmonic mean over directions.", "The distance to the next band is the least at one k-point, among the states within 0.1 eV of the edge.", "Spin–orbit coupling on its heavy atoms can change the masses markedly.", "Spin–orbit coupling splits a degenerate valence top, and can make the holes' density-of-states mass lighter.", "The remaining notes are on the crystal's structure and ground state.", "The gap in r²SCAN+rVV10 is typically 20 to 30% too narrow, by our tests.", "With spin–orbit coupling a gap in r²SCAN+rVV10 is usually too narrow, so it needn't be nearer the real one than the gap without."], "structure": {"cell": {"a": 4.33, "c": 21.199}, "sites": [["Zn", "3a", 0, 0, 0], ["Al", "3a", 0, 0, 0.4969], ["Sb", "3a", 0, 0, 0.1229], ["Te", "3a", 0, 0, 0.6226]], "relaxed_in": "r²SCAN+rVV10", "starting_structure": "a calculated one from the Alexandria database"}, "values": {"electron_mass_mₑ": 0.17, "electron_masses_by_direction_mₑ": {"in the ab plane": 0.15, "along c": 0.19}, "electron_density_of_states_mass_mₑ": 0.16, "effective_density_of_conduction_states_at_300_K_per_cm3": 1.5e+18, "conduction_bottom_at": "Γ", "distance_to_the_next_conduction_band_eV": 0.52, "hole_mass_mₑ": 0.4, "hole_masses_by_direction_mₑ": {"in the ab plane": 0.3, "along c": 1.1}, "hole_density_of_states_mass_mₑ": 0.99, "effective_density_of_valence_states_at_300_K_per_cm3": 2.5e+19, "valence_top_at": "Γ", "distance_to_the_next_valence_band_eV": 0.0}, "ground_state": {"method": "r²SCAN+rVV10", "program": "dft", "energy_above_hull_meV_per_atom": 9, "magnetic_order": "none"}, "notes_on_the_results": {"notes": ["Two bands meet at the valence top."]}, "run_times": {"this_property": ["r²SCAN+rVV10 single point with band energies, 6 runs (4 atoms, 108 k-points): from 15 s (bands at 276 k-points) to 24 s (bands at 320 k-points) on 4 vCPUs, summing to 2.0 min.", "BoltzTraP2, band interpolation and Boltzmann transport (4 atoms, 6 bands, 805 irreducible k-points): 34 s on 4 vCPUs (Intel Xeon).", "Together these used 10 vCPU-minutes."]}}